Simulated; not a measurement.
{"formula": "Rb2N2Se", "space_group": "C2/c", "property": "effective masses", "method": {"name": "r²SCAN+rVV10 without spin–orbit coupling or phonons, as the bare bands' conductivity masses, averaged over each edge's carriers at 300 K", "program": "The DFT code and BoltzTraP2 26.3.1", "known_error": "In our tests against HSE06 with spin–orbit coupling, r²SCAN's mean masses were 8% off for the electrons of 12 semiconductors and 13% off for the holes of nine, which were mostly too light."}, "notes": ["A carrier's mass is the harmonic mean over directions.", "The distance to the next band is the least at one k-point, among the states within 0.1 eV of the edge.", "Coordinates of k are in the reciprocal axes of the conventional cell.", "The remaining notes are on the crystal's structure and ground state.", "The gap in r²SCAN+rVV10 is typically 20 to 30% too narrow, by our tests."], "structure": {"cell": {"a": 9.861, "b": 5.774, "c": 9.857, "beta": 110.06}, "sites": [["Rb", "8f", 0.1238, 0.2412, 0.1264], ["N", "8f", 0.2309, 0.3285, 0.52], ["Se", "4e", 0, 0.7425, 0.25]], "relaxed_in": "r²SCAN+rVV10", "starting_structure": "a calculated one from the Alexandria database"}, "values": {"electron_mass_mₑ": 1.5, "electron_masses_by_direction_mₑ": {"along b": 1.4, "at 8° from [101]": 1.4, "at 8° from [10−1]": 1.9}, "electron_density_of_states_mass_mₑ": 2.9, "effective_density_of_conduction_states_at_300_K_per_cm3": 1.2e+20, "conduction_bottom_at": "Γ", "distance_to_the_next_conduction_band_eV": 0.0, "hole_mass_mₑ": 2.5, "hole_masses_by_direction_mₑ": {"at 5° from [101]": 2.3, "along b": 2.5, "at 5° from [10−1]": 2.5}, "hole_density_of_states_mass_mₑ": 5.9, "effective_density_of_valence_states_at_300_K_per_cm3": 3.6e+20, "valence_top_at": "zone-boundary point k = (1, 0, 0)", "distance_to_the_next_valence_band_eV": 0.0}, "ground_state": {"method": "r²SCAN+rVV10", "program": "dft", "energy_above_hull_meV_per_atom": 0, "magnetic_order": "none"}, "notes_on_the_results": {"notes": ["Two bands meet at the conduction bottom, to within 5 meV."]}, "run_times": {"this_property": ["r²SCAN+rVV10 single point with band energies, 5 runs (10 atoms, 32 k-points): from 8 s (bands at 69 k-points) to 24 s (bands at 320 k-points) on 16 vCPUs, summing to 67 s.", "BoltzTraP2, band interpolation and Boltzmann transport (10 atoms, 10 bands, 591 irreducible k-points): 11 s on 4 vCPUs (AMD EPYC).", "Together these used 19 vCPU-minutes."]}}